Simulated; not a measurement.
{"formula": "La4RhPS2", "space_group": "P2/m", "property": "plasma frequency and Fermi velocity", "method": {"name": "r²SCAN+rVV10", "program": "The DFT code and BoltzTraP2 26.3.1", "known_error": "In our tests on 28 metals, its plasma frequencies missed the measured ones by 13% in the median and were mostly too high, most of all in the magnets Fe and FeSn, at 1.7 and 2.6 times the measured."}, "notes": ["BoltzTraP2 interpolated the bands from 1921 irreducible k-points. The sums over the Fermi surface are at 300 K, without spin–orbit coupling. The plasma frequency is Drude's, unscreened. All electrons are taken to have one mean free path λ, which isn't calculated. Correlations that make electrons heavier are left out."], "values": {"plasma_frequency_eV": 2.33, "rms_fermi_velocity_1e5_m_per_s": 2.65, "resistivity_times_mean_free_path_1e-16_ohm_m2": 26.0, "lowest_plasma_frequency_eV": 1.5, "highest_plasma_frequency_eV": 3.11, "resistivity_times_mean_free_path_along_best_axis_1e-16_ohm_m2": 15.3, "resistivity_times_mean_free_path_along_worst_axis_1e-16_ohm_m2": 51.6}, "structure": {"cell": {"a": 7.298, "b": 4.161, "c": 7.309, "beta": 108.29}, "sites": [["La", "2m", 0.2386, 0, 0.7546], ["La", "2n", 0.2439, 0.5, 0.2473], ["Rh", "1a", 0, 0, 0], ["P", "1f", 0, 0.5, 0.5], ["S", "1e", 0.5, 0.5, 0], ["S", "1g", 0.5, 0, 0.5]], "relaxed_in": "r²SCAN+rVV10", "starting_structure": "a calculated one from the Alexandria database"}, "ground_state": {"method": "r²SCAN+rVV10", "program": "dft", "energy_above_hull_meV_per_atom": 98, "magnetic_order": "none"}, "notes_on_the_results": {"notes": ["The plasma frequency is 3.11 eV along b, 2.09 along [101] and 1.50 along [10−1], with a root mean square of 2.33. On their own k-mesh, these sums have 0.78 states per eV and atom at the Fermi level.", "The resistivity times λ is 15.3 × 10⁻¹⁶ Ω m² along b, 32.5 along [101] and 51.6 along [10−1], with a harmonic mean of 26.0."]}, "run_times": {"this_property": ["r²SCAN+rVV10 single point with band energies, 7 runs (8 atoms, 240 k-points): from 16 s (bands at 275 k-points) to 56 s (bands at 1,921 k-points) on 16 vCPUs (Intel Xeon), summing to 3.1 min.", "BoltzTraP2, band interpolation and Boltzmann transport, 4 runs (8 atoms, 3 bands): from 2 s (104 irreducible k-points) to 17 s (1,921 irreducible k-points) on 4 vCPUs (AMD EPYC), summing to 24 s.", "Together these used 52 vCPU-minutes."]}}